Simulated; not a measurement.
{"formula": "MnPd2Au6", "space_group": "C2/m", "property": "relaxed structure and formation energy", "method": {"name": "r²SCAN", "program": "dft", "known_error": "On magnetic metals in our tests, it missed measured formation enthalpies by 0.08 eV per atom and volumes by 2% on average. Its competing phases and elements may have used any of our builds. Put on one zero, their energies agreed within 0.13 meV per atom in nine of ten, but about one magnetic run in fifty ended in another state."}, "notes": ["A learned potential took the relaxation's first steps, and DFT finished it. No distortion of lower symmetry was looked for, except any that an order of spins or orbitals brings, so the crystal may be unstable against one.", "The values with spin–orbit coupling rest on a further run, with no atom moved and the spins started along c. All the others leave it out.", "The hull is built from a list of measured and predicted phases of these elements, in the same method. Most of those were relaxed by a learned potential and then loosely by DFT, which in a few left the potential's cell as it was.", "In our tests the cohesive energies of 22 transition metals missed by 0.4 eV per atom on average, and a compound carries its elements' errors in proportion.", "The states at the Fermi level are averaged over about 0.1 eV.", "A label such as Au1 counts that element's sites, in the structure's order.", "The formation energy is relative to antiferromagnetic δ-Mn (lower in r²SCAN than its usual form), fcc Pd (ferromagnetic in r²SCAN, unlike the real metal; the moments lower that metal by about 10 meV per Pd atom) and fcc Au.", "Our list of phases has no other structure of this formula, so none was compared.", "r²SCAN can give a metal moments that are too large, or that the real one lacks, and can choose the wrong order."], "values": {"formation_energy_eV_per_atom": -0.199, "energy_above_hull_meV_per_atom": 7, "cohesive_energy_eV_per_atom": 3.75, "band_gap_eV": 0.0, "states_at_fermi_level_per_eV_per_atom": 0.27, "unenhanced_sommerfeld_coefficient_mJ_per_K2_per_mol_of_atoms": 0.64, "density_g_per_cm3": 16.06, "volume_Å3_per_atom": 16.65, "magnetic_order": "antiferromagnetic", "kind_of_order_is_decided_in_this_method": true, "net_moment_μB_per_formula_unit": 0.0, "formation_energy_with_spin_orbit_eV_per_atom": -0.205, "band_gap_with_spin_orbit_eV": 0.0, "states_at_fermi_level_with_spin_orbit_per_eV_per_atom": 0.29, "dimensions_of_bonding": 3, "is_polar": false, "nearest_neighbours_Å": {"Mn–Au": 2.8, "Pd–Au": 2.81, "Au–Au": 2.85}, "neighbours": {"Mn": "8 Au (4 at 2.80, 2 at 2.85 and 2 at 2.88 Å) and 4 Pd at 2.83 Å [cuboctahedron]", "Pd": "9 Au at 2.81 to 2.94 Å, 2 Mn at 2.83 Å and 1 Pd at 2.92 Å [cuboctahedron]", "Au1": "4 Pd (2 at 2.82 and 2 at 2.89 Å), 7 Au at 2.85 to 2.96 Å and 1 Mn at 2.85 Å [cuboctahedron]", "Au2": "8 Au at 2.85 to 2.96 Å, 3 Pd (2 at 2.85 and 1 at 2.94 Å) and 1 Mn at 2.88 Å [cuboctahedron]", "Au3": "2 Mn at 2.80 Å, 2 Pd at 2.81 Å and 8 Au (2 at 2.85, 2 at 2.86 and 4 at 2.96 Å) [cuboctahedron]"}, "shortest_distances_of_other_pairs_Å": {"Mn–Mn": 3.99}, "lowest_mixture_of_other_formulas": [{"formula": "MnPd2Au5", "space_group": "Pbam", "share_of_atoms": 0.889, "formation_energy_eV_per_atom": -0.232, "structure_is_from": "OQMD"}, {"formula": "Au", "share_of_atoms": 0.111}], "energy_above_that_mixture_meV_per_atom": 7}, "structure": {"cell": {"a": 12.251, "b": 3.989, "c": 6.46, "beta": 108.32}, "sites": [["Mn", "2a", 0, 0, 0], ["Pd", "4i", 0.4463, 0, 0.6725], ["Au", "4i", 0.1081, 0, 0.6679], ["Au", "4i", 0.2206, 0, 0.3331], ["Au", "4i", 0.3392, 0, 0.9982]], "relaxed_in": "r²SCAN", "before_relaxation": {"source": "a calculated one from the Alexandria database", "space_group": "C2/m", "cell": {"a": 12.345, "b": 4.029, "c": 6.516, "beta": 108.55}, "sites": [["Mn", "2a", 0, 0, 0], ["Pd", "4i", 0.4464, 0, 0.6734], ["Au", "4i", 0.1081, 0, 0.6683], ["Au", "4i", 0.2204, 0, 0.3327], ["Au", "4i", 0.339, 0, 0.9977]]}}, "notes_on_the_results": {"notes": ["The relaxed crystal is itself among the listed phases, one from Alexandria.", "Its electrons could fill whole bands, but these overlap the next by at least 1.84 eV."]}, "run_times": {"relaxation_and_ground_state": ["The learned potential PET-OMat, first guess at the structure, which DFT may not use (9 atoms): 10 s on 4 vCPUs (AMD EPYC).", "r²SCAN single point (9 atoms, 72 k-points, spin-polarised): 13 s on 4 vCPUs (AMD EPYC).", "r²SCAN single point, 10 runs (spin-polarised): from 9 s (9 atoms, 384 k-points, light settings) to 44 s (18 atoms, 192 k-points, light settings) on 16 vCPUs (AMD EPYC), summing to 4.3 min.", "r²SCAN relaxation, 3 runs (spin-polarised, 5 steps): from 21 s (9 atoms, 270 k-points) to 75 s (18 atoms, 320 k-points) on 16 vCPUs (AMD EPYC), summing to 2.3 min.", "r²SCAN single point with band energies (18 atoms, 320 k-points, bands at 232 k-points, spin-polarised): 94 s on 16 vCPUs (AMD EPYC).", "r²SCAN single point with density of states (18 atoms, 81 k-points, 648-point k-mesh for the density of states, spin-polarised): 57 s on 16 vCPUs (AMD EPYC).", "r²SCAN+SOC single point with density of states (18 atoms, 81 k-points, 648-point k-mesh for the density of states): 3.2 min on 16 vCPUs (AMD EPYC).", "Together these used 3.3 vCPU-hours."]}}